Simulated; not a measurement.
{"material": "amorphous Hf₅₆Al₃₅La₉ oxide", "family": "amorphous high-κ oxides", "design": {"base": "Hf", "second": "Al", "second_percent": 35, "third": "La", "third_percent": 9, "fourth": null, "fourth_percent": 0, "nitrogen": 0}, "nominal_atomic_percent": {"Al": 12.59, "Hf": 20.14, "La": 3.24, "O": 64.03}, "method": "The learned potential PET-MAD-S 1.6 cooled 6 melts of about 101 atoms (starting temperature 4100 to 4400 K) at 91 to 97 K/ps, with its pressure corrected to DFT's, to 45% of their starting temperature, and then to 300 K in a few ps. r²SCAN+rVV10 then relaxed each glass's atoms and volume at 0 K. Springs kept the hot anions from pairing. So fast a quench leaves more disorder than a real glass has, and the composition may really crystallise or unmix. VASP then calculated the cells in r²SCAN+rVV10 at one k-point, without spin. A cell counts as relaxed if no force is over 0.15 eV/Å. A learned potential proposes how the ions follow a strain or a field, and directions in which it slides are pinned. That can leave one cell's modulus a fifth too high. The moduli are Voigt's averages, an upper bound. Neighbours are counted within 1.32 times the cation's usual distance to its three nearest anions, and their means are over the cations. The mean bond length averages each kind of bond's median. The formation energy is from the elements' crystals and molecules, whose runs had their own cutoff and k-meshes, with no correction. The electrons' responses are plain r²SCAN's. The spectrum is of independent electrons on a finer mesh, with the empty bands raised by HSE06's shift. Tauc's line is fitted where α is 30,000 to 200,000 per cm, and no gap is given where it ends well below the cells' lowest transitions. The index is at 633 nm, from ε∞ in a finite field, with that spectrum's dispersion.", "check_against_measurements": {"summary": "Against measurements on dense films and bulk glasses of oxides and oxynitrides, this method's mean error, and its root-mean-square error in a change, were: density 1% low and 5% (45 cases); Young's modulus 18% low and 21% (29 cases); index 1% high and 3% (34 cases); dielectric constant κ 3% low and 37% (76 cases); Tauc gap 13% low and 23% (31 cases, and 1 with no value). Over amorphous materials of all sorts, they were 1% high and 2% for 50 bond lengths, and 1% high and 13% for 53 coordination numbers. No formation energy or thermal conductivity was compared.", "properties": {"density": {"bar": "met", "least_change_taken_as_resolved": "12%"}, "Young's modulus": {"bar": "missed, with an error in a change of 21% (23% among films), against a bar of 11% and 64% for predicting no change", "least_change_taken_as_resolved": "26%"}, "refractive index": {"bar": "missed, with an error in a change of 4.1% among films, against a bar of 3.5% and 19% for predicting no change", "least_change_taken_as_resolved": "7%"}, "dielectric constant κ": {"bar": "missed, with an error in a change of 37% (45% among films), against a bar of 15% and 90% for predicting no change", "least_change_taken_as_resolved": "57%"}, "Tauc gap": {"bar": "missed, with an error in a change of 23%, against a bar of 9% and 39% for predicting no change", "least_change_taken_as_resolved": "26%"}, "mean bond length": {"bar": "missed, with an error in a change of 2.7% among films, against a bar of 2% and 22% for predicting no change", "least_change_taken_as_resolved": "4%"}, "mean coordination number": {"bar": "missed, with an error in a change of 13% (15% among films), against a bar of 10% and 69% for predicting no change", "least_change_taken_as_resolved": "17%"}}}, "density_g_per_cm3": {"mean": 7.291, "standard_error": 0.093, "cells": 6}, "youngs_modulus_gpa": {"mean": 136.314, "standard_error": 7.327, "cells": 6}, "refractive_index": {"mean": 1.966, "standard_error": 0.014, "cells": 4}, "static_dielectric_constant": {"mean": 15.84, "standard_error": 0.693, "cells": 4}, "tauc_gap_ev": {"mean": 5.624, "standard_error": 0.069, "cells": 4}, "mean_coordination": {"mean": 5.826, "standard_error": 0.052, "cells": 6}, "mean_bond_length_angstrom": {"mean": 2.069, "standard_error": 0.004, "cells": 6}, "formation_energy_ev_per_atom": {"mean": -3.578, "standard_error": 0.004, "cells": 6}, "reuss_lower_bound_on_youngs_modulus_gpa": 125.573, "neighbours": {"Al": {"O": {"number": 4.592, "median_distance_angstrom": 1.805}}, "Hf": {"O": {"number": 6.377, "median_distance_angstrom": 2.105}}, "La": {"O": {"number": 7.15, "median_distance_angstrom": 2.513}}, "O": {"Al": {"number": 0.899, "median_distance_angstrom": 1.805}, "Hf": {"number": 2.005, "median_distance_angstrom": 2.105}, "La": {"number": 0.369, "median_distance_angstrom": 2.513}}}, "spectrum": {"note": "Near and below the gap it includes the defect states that so fast a quench leaves.", "photon_energy_ev": [4.6, 5.1, 5.6, 6.1, 6.6, 7.1, 7.6, 8.1, 8.6], "epsilon_2": [0.0, 0.0, 0.036, 0.261, 0.935, 2.053, 3.06, 3.897, 4.316]}, "notes_on_the_results": {"remarks": ["HSE06's highest filled and lowest empty levels at Γ, which may be a defect's, lie 5.39, 5.59, 5.53, 5.27 eV apart in the cells. It puts the six levels on each side of the gap 1.16 eV further apart, on average, than r²SCAN does.", "Tauc's line is fitted to the cells' mean r²SCAN spectrum of independent electrons, raised by that much, where α is 30,000 to 200,000 cm⁻¹. α first reaches 10,000 cm⁻¹ at 5.80 eV and 100,000 cm⁻¹ at 6.50 eV.", "The cells' own indices are 1.935, 1.968, 1.958, 2.001, and those cells' mean density is 7.358 g/cm³."]}, "run_times": ["melt and quench on the learned potential PET-MAD-S 1.6 (with VASP's single points, to correct its pressure), 6 runs (100 to 103 atoms): 4,458 to 4,874 s each on 4 vCPUs (Intel Xeon).", "r²SCAN+rVV10 relaxation in VASP, 6 runs (100 to 103 atoms): 289 to 1,548 s each on 16 vCPUs (AMD EPYC, Intel Xeon).", "r²SCAN response to a field in VASP, 4 runs (100 to 103 atoms): 1,032 to 1,963 s each on 16 vCPUs (AMD EPYC, Intel Xeon).", "r²SCAN+rVV10 force constants in VASP, 4 runs (100 to 103 atoms): 885 to 1,103 s each on 16 vCPUs (AMD EPYC, Intel Xeon).", "r²SCAN+rVV10 elastic constants in VASP, 6 runs (100 to 103 atoms): 1,035 to 1,736 s each on 16 vCPUs (AMD EPYC, Intel Xeon).", "HSE06 levels in VASP, 4 runs (100 to 103 atoms): 265 to 372 s each on 16 vCPUs (AMD EPYC, Intel Xeon).", "r²SCAN optical spectrum in VASP, 4 runs (100 to 103 atoms): 688 to 1,222 s each on 16 vCPUs (AMD EPYC, Intel Xeon)."]}